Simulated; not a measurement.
{"series": "XPS shifts: perfect cells of amorphous In–Ga–Zn oxide (In:Ga:Zn = 5:1:6)", "what_changes": "the cell, or the atom", "about": "These values are gathered from the members' own records, and the series may have further members that aren't given here. A pair of members is compared in the methods that have both. The methods disagree on it if two put it in opposite orders, each by more than any stated margin, and it's otherwise too close to tell if one is within that margin. Signs are counted likewise. A percentage is null where the mean size is within the margin. Agreement between methods doesn't show that they're right.", "quantities": [{"quantity": "the binding energy of O 1s less In 3d's, less the same in crystalline In₂O₃, in eV", "methods_and_checks": ["Plane-wave PAW DFT in VASP 6.6.1, with the potentials In_d, Ga_d_GW, Zn, O and H, at 450 eV, in a periodic amorphous cell of about 72 metal atoms, made self-consistent at the one k-point (¼, ¼, ¼). Each run begins with a rough one in PBEsol, which in a charged cell gives a BRMIX warning, as it starts from neutral atoms. Every run is a single point at a structure that r²SCAN relaxed in our DFT code, in a cell that a learned potential had quenched. r²SCAN and LAK are meta-GGAs, and HSE06 is a screened hybrid. A shift is a core electron's binding energy, as XPS sees it, less its element's mean in the perfect cell. An initial-state shift has no hole, and is that of the depth of r²SCAN's 1s level, for the metals too. A shift with the hole comes from the cost in total energy of taking an electron from one atom's O 1s, In 3d, Ga 2p or Zn 2p shell and out of the cell, while the valence electrons relax, without spin, and the atoms and the other core electrons are held. That cost less the 1s level's depth is set against its mean over eight O, or two atoms of that metal, drawn at random from the perfect cell, and the difference is added to the initial-state shift. So a cell's drawn atoms of one element have the same mean shift in every method, and the methods' agreement on the metals is partly by construction. The crystals were relaxed in r²SCAN in VASP, and then run likewise. In, Ga and Zn count as bonded to O within 2.65, 2.35 and 2.5 Å, and to H within 2.45, 2.2 and 2.25, and H to O within 1.3. An initial-state shift can have the wrong sign beside a defect: in our first 450 or so defects, r²SCAN's hole added 0.4 to 1.0 eV at a hydroxyl, and took 0.3 to 1.0 eV from a metal with trapped electrons, 0.2 ± 0.1 from a hydride's metal and 0.1 ± 0.2 from an O beside a vacancy. Beside a charged defect that was alone, with no free carriers, the shifts would be roughly 0.2 eV higher for each positive charge and lower for each negative one, which can be 100% of them, and that isn't added. The few drawn atoms leave the zero of the shifts with a hole unsure by about 0.04 eV, or 8% of a shift of 0.5 eV. In five defects' cells, a cutoff of 600 eV or four k-points moved r²SCAN's shifts by at most 0.01 eV, or 2% of their mean size. Between gases, such shifts were within about 5% of those of PySCF with all electrons, though each metal had only two or three gases. No larger cell was tried, and no second code has repeated a film. Against hydroxyls' measured O 1s shifts in eight crystalline hydroxides and oxyhydroxides, r²SCAN's were 14% (0.16 eV) off on average, mostly too small, which passes our bar of 25%. LAK's and HSE06's were 12% off. In amorphous InGaZnO₄, ZnGa₂O₄ and ZnAl₂O₄, seven separations of O 1s from a metal's line, less the same in that metal's own oxide, were 92% (0.23 eV) off in r²SCAN, which misses that bar, though the sources themselves scatter by 0.1 to 0.3 eV. The shifts of metal–metal bonds in GaSe and InSe had the right sign and were 33% too small, but are too few for a test. No shift at a vacancy or a hydride was checked."], "members": [{"member": "cell 1", "r²SCAN": 0.01, "LAK": -0.01, "HSE06": -0.05}, {"member": "cell 2", "r²SCAN": -0.05, "LAK": -0.07, "HSE06": -0.09}, {"member": "cell 3", "r²SCAN": -0.05, "LAK": -0.05, "HSE06": -0.09}, {"member": "cell 4", "r²SCAN": -0.04, "LAK": -0.06, "HSE06": -0.06}, {"member": "cell 5", "r²SCAN": 0.0, "LAK": -0.01, "HSE06": 0.0}, {"member": "cell 6", "r²SCAN": 0.01, "LAK": -0.02, "HSE06": -0.01}, {"member": "cell 7", "r²SCAN": -0.08, "LAK": -0.1, "HSE06": -0.11}], "agreement": {"margin": 0.05, "all methods": {"on_each_member's_sign": {"agree": 1, "disagree": 0, "too_close_to_tell": 6}, "on_each_pair's_order": {"agree": 3, "disagree": 0, "too_close_to_tell": 18}}, "LAK against r²SCAN": {"on_each_member's_sign": {"agree": 1, "disagree": 0, "too_close_to_tell": 6}, "on_each_pair's_order": {"agree": 4, "disagree": 0, "too_close_to_tell": 17}, "mean_difference": -0.0171, "mean_absolute_difference_as_percent_of_the_mean_size": null, "mean_absolute_difference_in_changes_between_members_as_percent_of_their_mean_size": null}, "HSE06 against r²SCAN": {"on_each_member's_sign": {"agree": 1, "disagree": 0, "too_close_to_tell": 6}, "on_each_pair's_order": {"agree": 5, "disagree": 0, "too_close_to_tell": 16}, "mean_difference": -0.03, "mean_absolute_difference_as_percent_of_the_mean_size": null, "mean_absolute_difference_in_changes_between_members_as_percent_of_their_mean_size": null}}}, {"quantity": "the binding energy of O 1s less Ga 2p's, less the same in crystalline β-Ga₂O₃, in eV", "methods_and_checks": ["Plane-wave PAW DFT in VASP 6.6.1, with the potentials In_d, Ga_d_GW, Zn, O and H, at 450 eV, in a periodic amorphous cell of about 72 metal atoms, made self-consistent at the one k-point (¼, ¼, ¼). Each run begins with a rough one in PBEsol, which in a charged cell gives a BRMIX warning, as it starts from neutral atoms. Every run is a single point at a structure that r²SCAN relaxed in our DFT code, in a cell that a learned potential had quenched. r²SCAN and LAK are meta-GGAs, and HSE06 is a screened hybrid. A shift is a core electron's binding energy, as XPS sees it, less its element's mean in the perfect cell. An initial-state shift has no hole, and is that of the depth of r²SCAN's 1s level, for the metals too. A shift with the hole comes from the cost in total energy of taking an electron from one atom's O 1s, In 3d, Ga 2p or Zn 2p shell and out of the cell, while the valence electrons relax, without spin, and the atoms and the other core electrons are held. That cost less the 1s level's depth is set against its mean over eight O, or two atoms of that metal, drawn at random from the perfect cell, and the difference is added to the initial-state shift. So a cell's drawn atoms of one element have the same mean shift in every method, and the methods' agreement on the metals is partly by construction. The crystals were relaxed in r²SCAN in VASP, and then run likewise. In, Ga and Zn count as bonded to O within 2.65, 2.35 and 2.5 Å, and to H within 2.45, 2.2 and 2.25, and H to O within 1.3. An initial-state shift can have the wrong sign beside a defect: in our first 450 or so defects, r²SCAN's hole added 0.4 to 1.0 eV at a hydroxyl, and took 0.3 to 1.0 eV from a metal with trapped electrons, 0.2 ± 0.1 from a hydride's metal and 0.1 ± 0.2 from an O beside a vacancy. Beside a charged defect that was alone, with no free carriers, the shifts would be roughly 0.2 eV higher for each positive charge and lower for each negative one, which can be 100% of them, and that isn't added. The few drawn atoms leave the zero of the shifts with a hole unsure by about 0.04 eV, or 8% of a shift of 0.5 eV. In five defects' cells, a cutoff of 600 eV or four k-points moved r²SCAN's shifts by at most 0.01 eV, or 2% of their mean size. Between gases, such shifts were within about 5% of those of PySCF with all electrons, though each metal had only two or three gases. No larger cell was tried, and no second code has repeated a film. Against hydroxyls' measured O 1s shifts in eight crystalline hydroxides and oxyhydroxides, r²SCAN's were 14% (0.16 eV) off on average, mostly too small, which passes our bar of 25%. LAK's and HSE06's were 12% off. In amorphous InGaZnO₄, ZnGa₂O₄ and ZnAl₂O₄, seven separations of O 1s from a metal's line, less the same in that metal's own oxide, were 92% (0.23 eV) off in r²SCAN, which misses that bar, though the sources themselves scatter by 0.1 to 0.3 eV. The shifts of metal–metal bonds in GaSe and InSe had the right sign and were 33% too small, but are too few for a test. No shift at a vacancy or a hydride was checked."], "members": [{"member": "cell 1", "r²SCAN": -0.52, "LAK": -0.52, "HSE06": -0.54}, {"member": "cell 2", "r²SCAN": -0.27, "LAK": -0.24, "HSE06": -0.26}, {"member": "cell 3", "r²SCAN": -0.44, "LAK": -0.45, "HSE06": -0.47}, {"member": "cell 4", "r²SCAN": -0.49, "LAK": -0.5, "HSE06": -0.48}, {"member": "cell 5", "r²SCAN": -0.54, "LAK": -0.55, "HSE06": -0.55}, {"member": "cell 6", "r²SCAN": -0.4, "LAK": -0.39, "HSE06": -0.4}, {"member": "cell 7", "r²SCAN": -0.41, "LAK": -0.4, "HSE06": -0.42}], "agreement": {"margin": 0.05, "all methods": {"on_each_member's_sign": {"agree": 7, "disagree": 0}, "on_each_pair's_order": {"agree": 14, "disagree": 0, "too_close_to_tell": 7}}, "LAK against r²SCAN": {"on_each_member's_sign": {"agree": 7, "disagree": 0}, "on_each_pair's_order": {"agree": 14, "disagree": 0, "too_close_to_tell": 7}, "mean_difference": 0.00286, "mean_absolute_difference_as_percent_of_the_mean_size": 2.6, "mean_absolute_difference_in_changes_between_members_as_percent_of_their_mean_size": 15.9}, "HSE06 against r²SCAN": {"on_each_member's_sign": {"agree": 7, "disagree": 0}, "on_each_pair's_order": {"agree": 14, "disagree": 0, "too_close_to_tell": 7}, "mean_difference": -0.00714, "mean_absolute_difference_as_percent_of_the_mean_size": 2.9, "mean_absolute_difference_in_changes_between_members_as_percent_of_their_mean_size": 16.8}}}, {"quantity": "the binding energy of O 1s less Zn 2p's, less the same in crystalline ZnO, in eV", "methods_and_checks": ["Plane-wave PAW DFT in VASP 6.6.1, with the potentials In_d, Ga_d_GW, Zn, O and H, at 450 eV, in a periodic amorphous cell of about 72 metal atoms, made self-consistent at the one k-point (¼, ¼, ¼). Each run begins with a rough one in PBEsol, which in a charged cell gives a BRMIX warning, as it starts from neutral atoms. Every run is a single point at a structure that r²SCAN relaxed in our DFT code, in a cell that a learned potential had quenched. r²SCAN and LAK are meta-GGAs, and HSE06 is a screened hybrid. A shift is a core electron's binding energy, as XPS sees it, less its element's mean in the perfect cell. An initial-state shift has no hole, and is that of the depth of r²SCAN's 1s level, for the metals too. A shift with the hole comes from the cost in total energy of taking an electron from one atom's O 1s, In 3d, Ga 2p or Zn 2p shell and out of the cell, while the valence electrons relax, without spin, and the atoms and the other core electrons are held. That cost less the 1s level's depth is set against its mean over eight O, or two atoms of that metal, drawn at random from the perfect cell, and the difference is added to the initial-state shift. So a cell's drawn atoms of one element have the same mean shift in every method, and the methods' agreement on the metals is partly by construction. The crystals were relaxed in r²SCAN in VASP, and then run likewise. In, Ga and Zn count as bonded to O within 2.65, 2.35 and 2.5 Å, and to H within 2.45, 2.2 and 2.25, and H to O within 1.3. An initial-state shift can have the wrong sign beside a defect: in our first 450 or so defects, r²SCAN's hole added 0.4 to 1.0 eV at a hydroxyl, and took 0.3 to 1.0 eV from a metal with trapped electrons, 0.2 ± 0.1 from a hydride's metal and 0.1 ± 0.2 from an O beside a vacancy. Beside a charged defect that was alone, with no free carriers, the shifts would be roughly 0.2 eV higher for each positive charge and lower for each negative one, which can be 100% of them, and that isn't added. The few drawn atoms leave the zero of the shifts with a hole unsure by about 0.04 eV, or 8% of a shift of 0.5 eV. In five defects' cells, a cutoff of 600 eV or four k-points moved r²SCAN's shifts by at most 0.01 eV, or 2% of their mean size. Between gases, such shifts were within about 5% of those of PySCF with all electrons, though each metal had only two or three gases. No larger cell was tried, and no second code has repeated a film. Against hydroxyls' measured O 1s shifts in eight crystalline hydroxides and oxyhydroxides, r²SCAN's were 14% (0.16 eV) off on average, mostly too small, which passes our bar of 25%. LAK's and HSE06's were 12% off. In amorphous InGaZnO₄, ZnGa₂O₄ and ZnAl₂O₄, seven separations of O 1s from a metal's line, less the same in that metal's own oxide, were 92% (0.23 eV) off in r²SCAN, which misses that bar, though the sources themselves scatter by 0.1 to 0.3 eV. The shifts of metal–metal bonds in GaSe and InSe had the right sign and were 33% too small, but are too few for a test. No shift at a vacancy or a hydride was checked."], "members": [{"member": "cell 1", "r²SCAN": -0.48, "LAK": -0.47, "HSE06": -0.44}, {"member": "cell 2", "r²SCAN": -0.49, "LAK": -0.48, "HSE06": -0.48}, {"member": "cell 3", "r²SCAN": -0.36, "LAK": -0.36, "HSE06": -0.31}, {"member": "cell 4", "r²SCAN": -0.5, "LAK": -0.5, "HSE06": -0.46}, {"member": "cell 5", "r²SCAN": -0.6, "LAK": -0.58, "HSE06": -0.55}, {"member": "cell 6", "r²SCAN": -0.39, "LAK": -0.38, "HSE06": -0.37}, {"member": "cell 7", "r²SCAN": -0.46, "LAK": -0.45, "HSE06": -0.43}], "agreement": {"margin": 0.05, "all methods": {"on_each_member's_sign": {"agree": 7, "disagree": 0}, "on_each_pair's_order": {"agree": 14, "disagree": 0, "too_close_to_tell": 7}}, "LAK against r²SCAN": {"on_each_member's_sign": {"agree": 7, "disagree": 0}, "on_each_pair's_order": {"agree": 14, "disagree": 0, "too_close_to_tell": 7}, "mean_difference": 0.00857, "mean_absolute_difference_as_percent_of_the_mean_size": 1.8, "mean_absolute_difference_in_changes_between_members_as_percent_of_their_mean_size": 8.2}, "HSE06 against r²SCAN": {"on_each_member's_sign": {"agree": 7, "disagree": 0}, "on_each_pair's_order": {"agree": 14, "disagree": 0, "too_close_to_tell": 7}, "mean_difference": 0.0343, "mean_absolute_difference_as_percent_of_the_mean_size": 7.3, "mean_absolute_difference_in_changes_between_members_as_percent_of_their_mean_size": 19.6}}}, {"quantity": "the Ga 2p shift of an atom drawn at random, with the hole, in eV", "methods_and_checks": ["Plane-wave PAW DFT in VASP 6.6.1, with the potentials In_d, Ga_d_GW, Zn, O and H, at 450 eV, in a periodic amorphous cell of about 72 metal atoms, made self-consistent at the one k-point (¼, ¼, ¼). Each run begins with a rough one in PBEsol, which in a charged cell gives a BRMIX warning, as it starts from neutral atoms. Every run is a single point at a structure that r²SCAN relaxed in our DFT code, in a cell that a learned potential had quenched. r²SCAN and LAK are meta-GGAs, and HSE06 is a screened hybrid. A shift is a core electron's binding energy, as XPS sees it, less its element's mean in the perfect cell. An initial-state shift has no hole, and is that of the depth of r²SCAN's 1s level, for the metals too. A shift with the hole comes from the cost in total energy of taking an electron from one atom's O 1s, In 3d, Ga 2p or Zn 2p shell and out of the cell, while the valence electrons relax, without spin, and the atoms and the other core electrons are held. That cost less the 1s level's depth is set against its mean over eight O, or two atoms of that metal, drawn at random from the perfect cell, and the difference is added to the initial-state shift. So a cell's drawn atoms of one element have the same mean shift in every method, and the methods' agreement on the metals is partly by construction. The crystals were relaxed in r²SCAN in VASP, and then run likewise. In, Ga and Zn count as bonded to O within 2.65, 2.35 and 2.5 Å, and to H within 2.45, 2.2 and 2.25, and H to O within 1.3. An initial-state shift can have the wrong sign beside a defect: in our first 450 or so defects, r²SCAN's hole added 0.4 to 1.0 eV at a hydroxyl, and took 0.3 to 1.0 eV from a metal with trapped electrons, 0.2 ± 0.1 from a hydride's metal and 0.1 ± 0.2 from an O beside a vacancy. Beside a charged defect that was alone, with no free carriers, the shifts would be roughly 0.2 eV higher for each positive charge and lower for each negative one, which can be 100% of them, and that isn't added. The few drawn atoms leave the zero of the shifts with a hole unsure by about 0.04 eV, or 8% of a shift of 0.5 eV. In five defects' cells, a cutoff of 600 eV or four k-points moved r²SCAN's shifts by at most 0.01 eV, or 2% of their mean size. Between gases, such shifts were within about 5% of those of PySCF with all electrons, though each metal had only two or three gases. No larger cell was tried, and no second code has repeated a film. Against hydroxyls' measured O 1s shifts in eight crystalline hydroxides and oxyhydroxides, r²SCAN's were 14% (0.16 eV) off on average, mostly too small, which passes our bar of 25%. LAK's and HSE06's were 12% off. In amorphous InGaZnO₄, ZnGa₂O₄ and ZnAl₂O₄, seven separations of O 1s from a metal's line, less the same in that metal's own oxide, were 92% (0.23 eV) off in r²SCAN, which misses that bar, though the sources themselves scatter by 0.1 to 0.3 eV. The shifts of metal–metal bonds in GaSe and InSe had the right sign and were 33% too small, but are too few for a test. No shift at a vacancy or a hydride was checked."], "members": [{"member": "cell 1, Ga 32 (4 O)", "r²SCAN": -0.14, "LAK": -0.16, "HSE06": -0.13}, {"member": "cell 1, Ga 33 (4 O)", "r²SCAN": 0.16, "LAK": 0.18, "HSE06": 0.15}, {"member": "cell 2, Ga 31 (4 O)", "r²SCAN": -0.14, "LAK": -0.17, "HSE06": -0.14}, {"member": "cell 2, Ga 34 (5 O)", "r²SCAN": 0.08, "LAK": 0.11, "HSE06": 0.08}, {"member": "cell 3, Ga 32 (5 O)", "r²SCAN": 0.05, "LAK": 0.07, "HSE06": 0.05}, {"member": "cell 3, Ga 35 (4 O)", "r²SCAN": -0.15, "LAK": -0.17, "HSE06": -0.16}, {"member": "cell 4, Ga 32 (5 O)", "r²SCAN": -0.2, "LAK": -0.19, "HSE06": -0.21}, {"member": "cell 4, Ga 33 (4 O)", "r²SCAN": 0.05, "LAK": 0.04, "HSE06": 0.05}, {"member": "cell 5, Ga 30 (4 O)", "r²SCAN": 0.41, "LAK": 0.4, "HSE06": 0.44}, {"member": "cell 5, Ga 31 (5 O)", "r²SCAN": -0.35, "LAK": -0.35, "HSE06": -0.39}, {"member": "cell 6, Ga 30 (4 O)", "r²SCAN": -0.19, "LAK": -0.21, "HSE06": -0.19}, {"member": "cell 6, Ga 35 (5 O)", "r²SCAN": -0.02, "LAK": 0.01, "HSE06": -0.01}, {"member": "cell 7, Ga 32 (4 O)", "r²SCAN": 0.2, "LAK": 0.21, "HSE06": 0.22}, {"member": "cell 7, Ga 34 (4 O)", "r²SCAN": -0.08, "LAK": -0.08, "HSE06": -0.09}], "agreement": {"margin": 0.05, "all methods": {"on_each_member's_sign": {"agree": 11, "disagree": 0, "too_close_to_tell": 3}, "on_each_pair's_order": {"agree": 74, "disagree": 0, "too_close_to_tell": 17}}, "LAK against r²SCAN": {"on_each_member's_sign": {"agree": 11, "disagree": 0, "too_close_to_tell": 3}, "on_each_pair's_order": {"agree": 76, "disagree": 0, "too_close_to_tell": 15}, "mean_difference": 0.000714, "mean_absolute_difference_as_percent_of_the_mean_size": 10.4, "mean_absolute_difference_in_changes_between_members_as_percent_of_their_mean_size": 10.3}, "HSE06 against r²SCAN": {"on_each_member's_sign": {"agree": 11, "disagree": 0, "too_close_to_tell": 3}, "on_each_pair's_order": {"agree": 77, "disagree": 0, "too_close_to_tell": 14}, "mean_difference": -0.000714, "mean_absolute_difference_as_percent_of_the_mean_size": 6.8, "mean_absolute_difference_in_changes_between_members_as_percent_of_their_mean_size": 7.8}}}, {"quantity": "the In 3d shift of an atom drawn at random, with the hole, in eV", "methods_and_checks": ["Plane-wave PAW DFT in VASP 6.6.1, with the potentials In_d, Ga_d_GW, Zn, O and H, at 450 eV, in a periodic amorphous cell of about 72 metal atoms, made self-consistent at the one k-point (¼, ¼, ¼). Each run begins with a rough one in PBEsol, which in a charged cell gives a BRMIX warning, as it starts from neutral atoms. Every run is a single point at a structure that r²SCAN relaxed in our DFT code, in a cell that a learned potential had quenched. r²SCAN and LAK are meta-GGAs, and HSE06 is a screened hybrid. A shift is a core electron's binding energy, as XPS sees it, less its element's mean in the perfect cell. An initial-state shift has no hole, and is that of the depth of r²SCAN's 1s level, for the metals too. A shift with the hole comes from the cost in total energy of taking an electron from one atom's O 1s, In 3d, Ga 2p or Zn 2p shell and out of the cell, while the valence electrons relax, without spin, and the atoms and the other core electrons are held. That cost less the 1s level's depth is set against its mean over eight O, or two atoms of that metal, drawn at random from the perfect cell, and the difference is added to the initial-state shift. So a cell's drawn atoms of one element have the same mean shift in every method, and the methods' agreement on the metals is partly by construction. The crystals were relaxed in r²SCAN in VASP, and then run likewise. In, Ga and Zn count as bonded to O within 2.65, 2.35 and 2.5 Å, and to H within 2.45, 2.2 and 2.25, and H to O within 1.3. An initial-state shift can have the wrong sign beside a defect: in our first 450 or so defects, r²SCAN's hole added 0.4 to 1.0 eV at a hydroxyl, and took 0.3 to 1.0 eV from a metal with trapped electrons, 0.2 ± 0.1 from a hydride's metal and 0.1 ± 0.2 from an O beside a vacancy. Beside a charged defect that was alone, with no free carriers, the shifts would be roughly 0.2 eV higher for each positive charge and lower for each negative one, which can be 100% of them, and that isn't added. The few drawn atoms leave the zero of the shifts with a hole unsure by about 0.04 eV, or 8% of a shift of 0.5 eV. In five defects' cells, a cutoff of 600 eV or four k-points moved r²SCAN's shifts by at most 0.01 eV, or 2% of their mean size. Between gases, such shifts were within about 5% of those of PySCF with all electrons, though each metal had only two or three gases. No larger cell was tried, and no second code has repeated a film. Against hydroxyls' measured O 1s shifts in eight crystalline hydroxides and oxyhydroxides, r²SCAN's were 14% (0.16 eV) off on average, mostly too small, which passes our bar of 25%. LAK's and HSE06's were 12% off. In amorphous InGaZnO₄, ZnGa₂O₄ and ZnAl₂O₄, seven separations of O 1s from a metal's line, less the same in that metal's own oxide, were 92% (0.23 eV) off in r²SCAN, which misses that bar, though the sources themselves scatter by 0.1 to 0.3 eV. The shifts of metal–metal bonds in GaSe and InSe had the right sign and were 33% too small, but are too few for a test. No shift at a vacancy or a hydride was checked."], "members": [{"member": "cell 1, In 4 (5 O)", "r²SCAN": 0.16, "LAK": 0.16, "HSE06": 0.18}, {"member": "cell 1, In 9 (5 O)", "r²SCAN": 0.0, "LAK": 0.0, "HSE06": -0.02}, {"member": "cell 2, In 15 (5 O)", "r²SCAN": 0.13, "LAK": 0.12, "HSE06": 0.15}, {"member": "cell 2, In 29 (6 O)", "r²SCAN": -0.06, "LAK": -0.06, "HSE06": -0.08}, {"member": "cell 3, In 14 (5 O)", "r²SCAN": -0.38, "LAK": -0.42, "HSE06": -0.38}, {"member": "cell 3, In 27 (6 O)", "r²SCAN": 0.03, "LAK": 0.06, "HSE06": 0.02}, {"member": "cell 4, In 25 (6 O)", "r²SCAN": 0.04, "LAK": 0.06, "HSE06": 0.04}, {"member": "cell 4, In 5 (6 O)", "r²SCAN": -0.26, "LAK": -0.28, "HSE06": -0.26}, {"member": "cell 5, In 13 (5 O)", "r²SCAN": -0.14, "LAK": -0.16, "HSE06": -0.13}, {"member": "cell 5, In 23 (6 O)", "r²SCAN": -0.15, "LAK": -0.13, "HSE06": -0.15}, {"member": "cell 6, In 13 (5 O)", "r²SCAN": -0.04, "LAK": -0.04, "HSE06": -0.04}, {"member": "cell 6, In 25 (6 O)", "r²SCAN": -0.33, "LAK": -0.34, "HSE06": -0.34}, {"member": "cell 7, In 10 (6 O)", "r²SCAN": 0.14, "LAK": 0.15, "HSE06": 0.14}, {"member": "cell 7, In 13 (6 O)", "r²SCAN": -0.04, "LAK": -0.05, "HSE06": -0.04}], "agreement": {"margin": 0.05, "all methods": {"on_each_member's_sign": {"agree": 9, "disagree": 0, "too_close_to_tell": 5}, "on_each_pair's_order": {"agree": 77, "disagree": 0, "too_close_to_tell": 14}}, "LAK against r²SCAN": {"on_each_member's_sign": {"agree": 9, "disagree": 0, "too_close_to_tell": 5}, "on_each_pair's_order": {"agree": 78, "disagree": 0, "too_close_to_tell": 13}, "mean_difference": -0.00214, "mean_absolute_difference_as_percent_of_the_mean_size": 10.0, "mean_absolute_difference_in_changes_between_members_as_percent_of_their_mean_size": 10.7}, "HSE06 against r²SCAN": {"on_each_member's_sign": {"agree": 9, "disagree": 0, "too_close_to_tell": 5}, "on_each_pair's_order": {"agree": 77, "disagree": 0, "too_close_to_tell": 14}, "mean_difference": -0.000714, "mean_absolute_difference_as_percent_of_the_mean_size": 5.8, "mean_absolute_difference_in_changes_between_members_as_percent_of_their_mean_size": 6.7}}}, {"quantity": "the O 1s shift of an atom drawn at random, with the hole, in eV", "methods_and_checks": ["Plane-wave PAW DFT in VASP 6.6.1, with the potentials In_d, Ga_d_GW, Zn, O and H, at 450 eV, in a periodic amorphous cell of about 72 metal atoms, made self-consistent at the one k-point (¼, ¼, ¼). Each run begins with a rough one in PBEsol, which in a charged cell gives a BRMIX warning, as it starts from neutral atoms. Every run is a single point at a structure that r²SCAN relaxed in our DFT code, in a cell that a learned potential had quenched. r²SCAN and LAK are meta-GGAs, and HSE06 is a screened hybrid. A shift is a core electron's binding energy, as XPS sees it, less its element's mean in the perfect cell. An initial-state shift has no hole, and is that of the depth of r²SCAN's 1s level, for the metals too. A shift with the hole comes from the cost in total energy of taking an electron from one atom's O 1s, In 3d, Ga 2p or Zn 2p shell and out of the cell, while the valence electrons relax, without spin, and the atoms and the other core electrons are held. That cost less the 1s level's depth is set against its mean over eight O, or two atoms of that metal, drawn at random from the perfect cell, and the difference is added to the initial-state shift. So a cell's drawn atoms of one element have the same mean shift in every method, and the methods' agreement on the metals is partly by construction. The crystals were relaxed in r²SCAN in VASP, and then run likewise. In, Ga and Zn count as bonded to O within 2.65, 2.35 and 2.5 Å, and to H within 2.45, 2.2 and 2.25, and H to O within 1.3. An initial-state shift can have the wrong sign beside a defect: in our first 450 or so defects, r²SCAN's hole added 0.4 to 1.0 eV at a hydroxyl, and took 0.3 to 1.0 eV from a metal with trapped electrons, 0.2 ± 0.1 from a hydride's metal and 0.1 ± 0.2 from an O beside a vacancy. Beside a charged defect that was alone, with no free carriers, the shifts would be roughly 0.2 eV higher for each positive charge and lower for each negative one, which can be 100% of them, and that isn't added. The few drawn atoms leave the zero of the shifts with a hole unsure by about 0.04 eV, or 8% of a shift of 0.5 eV. In five defects' cells, a cutoff of 600 eV or four k-points moved r²SCAN's shifts by at most 0.01 eV, or 2% of their mean size. Between gases, such shifts were within about 5% of those of PySCF with all electrons, though each metal had only two or three gases. No larger cell was tried, and no second code has repeated a film. Against hydroxyls' measured O 1s shifts in eight crystalline hydroxides and oxyhydroxides, r²SCAN's were 14% (0.16 eV) off on average, mostly too small, which passes our bar of 25%. LAK's and HSE06's were 12% off. In amorphous InGaZnO₄, ZnGa₂O₄ and ZnAl₂O₄, seven separations of O 1s from a metal's line, less the same in that metal's own oxide, were 92% (0.23 eV) off in r²SCAN, which misses that bar, though the sources themselves scatter by 0.1 to 0.3 eV. The shifts of metal–metal bonds in GaSe and InSe had the right sign and were 33% too small, but are too few for a test. No shift at a vacancy or a hydride was checked."], "members": [{"member": "cell 1, O 109 (In2Zn2)", "r²SCAN": -0.19, "LAK": -0.19, "HSE06": -0.19}, {"member": "cell 1, O 120 (In2GaZn)", "r²SCAN": 0.46, "LAK": 0.5, "HSE06": 0.48}, {"member": "cell 1, O 132 (In4)", "r²SCAN": 0.07, "LAK": 0.09, "HSE06": 0.11}, {"member": "cell 1, O 133 (Zn4)", "r²SCAN": -0.02, "LAK": -0.05, "HSE06": -0.07}, {"member": "cell 1, O 135 (Zn4)", "r²SCAN": -0.47, "LAK": -0.49, "HSE06": -0.52}, {"member": "cell 1, O 143 (In3Zn)", "r²SCAN": -0.47, "LAK": -0.49, "HSE06": -0.46}, {"member": "cell 1, O 96 (In3Zn)", "r²SCAN": 0.0, "LAK": 0.01, "HSE06": 0.02}, {"member": "cell 1, O 98 (In2Zn2)", "r²SCAN": 0.15, "LAK": 0.14, "HSE06": 0.16}, {"member": "cell 2, O 113 (InZn3)", "r²SCAN": 0.09, "LAK": 0.09, "HSE06": 0.08}, {"member": "cell 2, O 118 (In2Ga)", "r²SCAN": -0.07, "LAK": -0.04, "HSE06": -0.06}, {"member": "cell 2, O 121 (InGaZn2)", "r²SCAN": 0.21, "LAK": 0.21, "HSE06": 0.21}, {"member": "cell 2, O 143 (In2Zn2)", "r²SCAN": -0.27, "LAK": -0.31, "HSE06": -0.29}, {"member": "cell 2, O 72 (In2Zn2)", "r²SCAN": 0.06, "LAK": 0.06, "HSE06": 0.08}, {"member": "cell 2, O 90 (In2Zn)", "r²SCAN": -0.5, "LAK": -0.5, "HSE06": -0.49}, {"member": "cell 2, O 97 (In3)", "r²SCAN": -0.34, "LAK": -0.32, "HSE06": -0.33}, {"member": "cell 2, O 99 (In2GaZn)", "r²SCAN": 0.03, "LAK": 0.03, "HSE06": 0.03}, {"member": "cell 3, O 134 (Zn3)", "r²SCAN": 0.14, "LAK": 0.15, "HSE06": 0.12}, {"member": "cell 3, O 139 (In3Zn)", "r²SCAN": -0.21, "LAK": -0.22, "HSE06": -0.18}, {"member": "cell 3, O 144 (In2Ga)", "r²SCAN": -0.05, "LAK": -0.01, "HSE06": -0.03}, {"member": "cell 3, O 160 (InZn2)", "r²SCAN": -0.02, "LAK": -0.02, "HSE06": -0.02}, {"member": "cell 3, O 80 (InZn2)", "r²SCAN": -0.73, "LAK": -0.74, "HSE06": -0.76}, {"member": "cell 3, O 86 (InGaZn2)", "r²SCAN": 0.25, "LAK": 0.22, "HSE06": 0.27}, {"member": "cell 3, O 90 (Zn3)", "r²SCAN": -0.65, "LAK": -0.67, "HSE06": -0.71}, {"member": "cell 3, O 99 (GaZn3)", "r²SCAN": 0.93, "LAK": 0.94, "HSE06": 0.97}, {"member": "cell 4, O 130 (InZn3)", "r²SCAN": -0.03, "LAK": -0.05, "HSE06": -0.05}, {"member": "cell 4, O 139 (In3Zn)", "r²SCAN": 0.1, "LAK": 0.13, "HSE06": 0.11}, {"member": "cell 4, O 146 (InZn3)", "r²SCAN": 0.31, "LAK": 0.3, "HSE06": 0.29}, {"member": "cell 4, O 149 (InZn3)", "r²SCAN": 0.12, "LAK": 0.1, "HSE06": 0.12}, {"member": "cell 4, O 158 (In2Zn)", "r²SCAN": -0.14, "LAK": -0.1, "HSE06": -0.14}, {"member": "cell 4, O 159 (In3Zn)", "r²SCAN": -0.22, "LAK": -0.21, "HSE06": -0.22}, {"member": "cell 4, O 76 (In2Zn2)", "r²SCAN": -0.02, "LAK": -0.04, "HSE06": 0.0}, {"member": "cell 4, O 99 (InZn3)", "r²SCAN": 0.27, "LAK": 0.25, "HSE06": 0.27}, {"member": "cell 5, O 106 (InZn3)", "r²SCAN": 0.18, "LAK": 0.15, "HSE06": 0.16}, {"member": "cell 5, O 118 (In2Zn)", "r²SCAN": -0.53, "LAK": -0.53, "HSE06": -0.56}, {"member": "cell 5, O 129 (In3Zn)", "r²SCAN": 0.1, "LAK": 0.12, "HSE06": 0.13}, {"member": "cell 5, O 134 (InGaZn2)", "r²SCAN": 0.62, "LAK": 0.63, "HSE06": 0.64}, {"member": "cell 5, O 89 (In3Zn)", "r²SCAN": 0.07, "LAK": 0.09, "HSE06": 0.06}, {"member": "cell 5, O 91 (In2Zn2)", "r²SCAN": 0.06, "LAK": 0.06, "HSE06": 0.04}, {"member": "cell 5, O 96 (In2Zn2)", "r²SCAN": 0.02, "LAK": 0.03, "HSE06": 0.06}, {"member": "cell 5, O 99 (In3Zn)", "r²SCAN": -0.4, "LAK": -0.42, "HSE06": -0.41}, {"member": "cell 6, O 110 (In2Zn2)", "r²SCAN": -0.2, "LAK": -0.19, "HSE06": -0.22}, {"member": "cell 6, O 112 (InGaZn2)", "r²SCAN": -0.15, "LAK": -0.17, "HSE06": -0.17}, {"member": "cell 6, O 132 (InGaZn2)", "r²SCAN": 0.4, "LAK": 0.42, "HSE06": 0.41}, {"member": "cell 6, O 136 (In4)", "r²SCAN": -0.17, "LAK": -0.15, "HSE06": -0.14}, {"member": "cell 6, O 150 (In2Zn2)", "r²SCAN": -0.04, "LAK": -0.02, "HSE06": -0.05}, {"member": "cell 6, O 152 (InGaZn)", "r²SCAN": 0.0, "LAK": 0.01, "HSE06": -0.01}, {"member": "cell 6, O 74 (In4)", "r²SCAN": 0.25, "LAK": 0.26, "HSE06": 0.33}, {"member": "cell 6, O 77 (Zn4)", "r²SCAN": 0.08, "LAK": 0.02, "HSE06": 0.03}, {"member": "cell 7, O 119 (In3Ga)", "r²SCAN": 0.15, "LAK": 0.18, "HSE06": 0.18}, {"member": "cell 7, O 124 (In3Zn)", "r²SCAN": -0.18, "LAK": -0.16, "HSE06": -0.16}, {"member": "cell 7, O 125 (In3Zn)", "r²SCAN": -0.18, "LAK": -0.17, "HSE06": -0.19}, {"member": "cell 7, O 129 (InZn2)", "r²SCAN": -0.52, "LAK": -0.54, "HSE06": -0.55}, {"member": "cell 7, O 151 (In2Zn2)", "r²SCAN": -0.05, "LAK": -0.07, "HSE06": -0.06}, {"member": "cell 7, O 152 (In2Zn2)", "r²SCAN": 0.15, "LAK": 0.12, "HSE06": 0.17}, {"member": "cell 7, O 159 (InGaZn)", "r²SCAN": 0.12, "LAK": 0.14, "HSE06": 0.12}, {"member": "cell 7, O 74 (InZn3)", "r²SCAN": -0.18, "LAK": -0.2, "HSE06": -0.19}], "agreement": {"margin": 0.05, "all methods": {"on_each_member's_sign": {"agree": 42, "disagree": 0, "too_close_to_tell": 14}, "on_each_pair's_order": {"agree": 1296, "disagree": 0, "too_close_to_tell": 244}}, "LAK against r²SCAN": {"on_each_member's_sign": {"agree": 43, "disagree": 0, "too_close_to_tell": 13}, "on_each_pair's_order": {"agree": 1312, "disagree": 0, "too_close_to_tell": 228}, "mean_difference": -0.000179, "mean_absolute_difference_as_percent_of_the_mean_size": 8.0, "mean_absolute_difference_in_changes_between_members_as_percent_of_their_mean_size": 7.5}, "HSE06 against r²SCAN": {"on_each_member's_sign": {"agree": 43, "disagree": 0, "too_close_to_tell": 13}, "on_each_pair's_order": {"agree": 1317, "disagree": 0, "too_close_to_tell": 223}, "mean_difference": 0.000536, "mean_absolute_difference_as_percent_of_the_mean_size": 9.0, "mean_absolute_difference_in_changes_between_members_as_percent_of_their_mean_size": 8.7}}}, {"quantity": "the Zn 2p shift of an atom drawn at random, with the hole, in eV", "methods_and_checks": ["Plane-wave PAW DFT in VASP 6.6.1, with the potentials In_d, Ga_d_GW, Zn, O and H, at 450 eV, in a periodic amorphous cell of about 72 metal atoms, made self-consistent at the one k-point (¼, ¼, ¼). Each run begins with a rough one in PBEsol, which in a charged cell gives a BRMIX warning, as it starts from neutral atoms. Every run is a single point at a structure that r²SCAN relaxed in our DFT code, in a cell that a learned potential had quenched. r²SCAN and LAK are meta-GGAs, and HSE06 is a screened hybrid. A shift is a core electron's binding energy, as XPS sees it, less its element's mean in the perfect cell. An initial-state shift has no hole, and is that of the depth of r²SCAN's 1s level, for the metals too. A shift with the hole comes from the cost in total energy of taking an electron from one atom's O 1s, In 3d, Ga 2p or Zn 2p shell and out of the cell, while the valence electrons relax, without spin, and the atoms and the other core electrons are held. That cost less the 1s level's depth is set against its mean over eight O, or two atoms of that metal, drawn at random from the perfect cell, and the difference is added to the initial-state shift. So a cell's drawn atoms of one element have the same mean shift in every method, and the methods' agreement on the metals is partly by construction. The crystals were relaxed in r²SCAN in VASP, and then run likewise. In, Ga and Zn count as bonded to O within 2.65, 2.35 and 2.5 Å, and to H within 2.45, 2.2 and 2.25, and H to O within 1.3. An initial-state shift can have the wrong sign beside a defect: in our first 450 or so defects, r²SCAN's hole added 0.4 to 1.0 eV at a hydroxyl, and took 0.3 to 1.0 eV from a metal with trapped electrons, 0.2 ± 0.1 from a hydride's metal and 0.1 ± 0.2 from an O beside a vacancy. Beside a charged defect that was alone, with no free carriers, the shifts would be roughly 0.2 eV higher for each positive charge and lower for each negative one, which can be 100% of them, and that isn't added. The few drawn atoms leave the zero of the shifts with a hole unsure by about 0.04 eV, or 8% of a shift of 0.5 eV. In five defects' cells, a cutoff of 600 eV or four k-points moved r²SCAN's shifts by at most 0.01 eV, or 2% of their mean size. Between gases, such shifts were within about 5% of those of PySCF with all electrons, though each metal had only two or three gases. No larger cell was tried, and no second code has repeated a film. Against hydroxyls' measured O 1s shifts in eight crystalline hydroxides and oxyhydroxides, r²SCAN's were 14% (0.16 eV) off on average, mostly too small, which passes our bar of 25%. LAK's and HSE06's were 12% off. In amorphous InGaZnO₄, ZnGa₂O₄ and ZnAl₂O₄, seven separations of O 1s from a metal's line, less the same in that metal's own oxide, were 92% (0.23 eV) off in r²SCAN, which misses that bar, though the sources themselves scatter by 0.1 to 0.3 eV. The shifts of metal–metal bonds in GaSe and InSe had the right sign and were 33% too small, but are too few for a test. No shift at a vacancy or a hydride was checked."], "members": [{"member": "cell 1, Zn 61 (5 O)", "r²SCAN": -0.21, "LAK": -0.19, "HSE06": -0.23}, {"member": "cell 1, Zn 63 (4 O)", "r²SCAN": -0.16, "LAK": -0.18, "HSE06": -0.14}, {"member": "cell 2, Zn 46 (4 O)", "r²SCAN": -0.04, "LAK": -0.06, "HSE06": -0.06}, {"member": "cell 2, Zn 60 (4 O)", "r²SCAN": 0.36, "LAK": 0.37, "HSE06": 0.38}, {"member": "cell 3, Zn 47 (5 O)", "r²SCAN": -0.14, "LAK": -0.12, "HSE06": -0.15}, {"member": "cell 3, Zn 55 (4 O)", "r²SCAN": -0.09, "LAK": -0.11, "HSE06": -0.08}, {"member": "cell 4, Zn 47 (5 O)", "r²SCAN": 0.07, "LAK": 0.08, "HSE06": 0.07}, {"member": "cell 4, Zn 66 (4 O)", "r²SCAN": -0.28, "LAK": -0.28, "HSE06": -0.28}, {"member": "cell 5, Zn 46 (4 O)", "r²SCAN": -0.39, "LAK": -0.43, "HSE06": -0.37}, {"member": "cell 5, Zn 58 (5 O)", "r²SCAN": -0.25, "LAK": -0.21, "HSE06": -0.26}, {"member": "cell 6, Zn 44 (4 O)", "r²SCAN": 0.15, "LAK": 0.14, "HSE06": 0.16}, {"member": "cell 6, Zn 62 (4 O)", "r²SCAN": 0.11, "LAK": 0.12, "HSE06": 0.1}, {"member": "cell 7, Zn 66 (4 O)", "r²SCAN": 0.57, "LAK": 0.59, "HSE06": 0.58}, {"member": "cell 7, Zn 67 (4 O)", "r²SCAN": -0.09, "LAK": -0.11, "HSE06": -0.1}], "agreement": {"margin": 0.05, "all methods": {"on_each_member's_sign": {"agree": 13, "disagree": 0, "too_close_to_tell": 1}, "on_each_pair's_order": {"agree": 77, "disagree": 0, "too_close_to_tell": 14}}, "LAK against r²SCAN": {"on_each_member's_sign": {"agree": 13, "disagree": 0, "too_close_to_tell": 1}, "on_each_pair's_order": {"agree": 79, "disagree": 0, "too_close_to_tell": 12}, "mean_difference": 0.0, "mean_absolute_difference_as_percent_of_the_mean_size": 8.9, "mean_absolute_difference_in_changes_between_members_as_percent_of_their_mean_size": 8.7}, "HSE06 against r²SCAN": {"on_each_member's_sign": {"agree": 13, "disagree": 0, "too_close_to_tell": 1}, "on_each_pair's_order": {"agree": 78, "disagree": 0, "too_close_to_tell": 13}, "mean_difference": 0.000714, "mean_absolute_difference_as_percent_of_the_mean_size": 5.8, "mean_absolute_difference_in_changes_between_members_as_percent_of_their_mean_size": 5.7}}}]}